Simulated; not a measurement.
{"formula": "Rb2CoCrSe4", "space_group": "Fddd", "property": "band gap", "method": {"name": "HSE06, without phonons or spin–orbit coupling", "program": "dft", "known_error": "In our tests on 44 magnetic insulators of 3d metals, HSE06 missed the measured gap, mostly an edge of absorption, by 0.7 eV on average, and was usually too wide."}, "notes": ["HSE06's band edges were sought on its k-mesh, at points where the ground state's bands lie at or near their edges, and where its own levels pointed to a narrower gap. So a place that symmetry doesn't fix is usually taken from those bands, and is only rough.", "HSE06 can open a false gap in a magnetic chalcogenide, pnictide or intermetallic compound of V, Cr, Fe, Co or Ni that is really a metal, or make a real gap far too wide: in one of our tests three times the measured one.", "Coordinates of k are in the reciprocal axes of the conventional cell.", "The remaining notes are on the crystal's structure and ground state.", "r²SCAN's large moments can open a gap in a chalcogenide or pnictide of Fe, Co or Ni that is really a metal, as FeSe is, though a real gap may also be over twice as wide.", "r²SCAN+rVV10 can choose the wrong magnetic order, or give one to a crystal that really has none."], "values": {"band_gap_eV": 1.21, "gap_type": "indirect", "valence_top_at": "zone-boundary point k = (0.5, 0.5, 0.5)", "conduction_bottom_at": "near k = (0.33, 0, 0)", "least_direct_gap_eV": 1.28, "least_direct_gap_at": "zone-boundary point k = (0.5, 0.5, 0.5)"}, "structure": {"origin_choice": 2, "cell": {"a": 5.608, "b": 13.537, "c": 24.06}, "sites": [["Rb", "16g", 0.125, 0.125, 0.4448], ["Co", "8a", 0.125, 0.125, 0.125], ["Cr", "8b", 0.125, 0.125, 0.625], ["Se", "32h", 0.119, 0.2797, 0.9312]], "relaxed_in": "r²SCAN+rVV10", "starting_structure": "a calculated one from the Alexandria database"}, "ground_state": {"method": "r²SCAN+rVV10", "program": "dft", "energy_above_hull_meV_per_atom": 43, "band_gap_eV": 0.13, "magnetic_order": "antiferromagnetic"}, "run_times": {"this_property": ["HSE06 single point with band energies (16 atoms, 24 k-points, bands at 1 k-point, spin-polarised): 2.5 min on 16 vCPUs (Intel Xeon)."]}}